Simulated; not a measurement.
{"formula": "Sr3Ca12Ag", "space_group": "P4/mmm", "property": "Bader charges", "method": {"name": "r²SCAN, with Bader's analysis of the density", "program": "our DFT code", "known_error": "In our tests on over 100 crystals, our DFT code's and VASP's mean charges of an element differed by 0.01 e in the median, and by about 0.3 e at most, in perchlorates, where our DFT code's match a calculation with all the electrons."}, "notes": ["Sites are numbered by element in the order of the structure's list, and are given only where an element's atoms differ by 0.05 e or more.", "A Bader charge is not an oxidation state: in a salt it's usually smaller, and in an alloy it also counts how the atoms share the space.", "Our own script averages the atoms' charges, and gives any maximum of the density on a bond between two like atoms of a non-metal or metalloid to those atoms.", "Electrons between the atoms, as in an electride, count as an atom's unless the density has a maximum there."], "caution": "The crystal's structure or ground state is in some doubt; see the notes after the results.", "values": {"mean_charges_e": {"Sr": 0.85, "Ca": 0.01, "Ag": -2.71}, "charges_of_unlike_sites_e": {"Sr1": 0.9, "Sr2": 0.83, "Ca1": -0.51, "Ca2": -1.19, "Ca3": 0.35, "Ca4": -0.35, "Ca5": 0.64}, "mean_basin_volumes_Å3": {"Sr": 32.8, "Ca": 43.3, "Ag": 65.2}}, "structure": {"cell": {"a": 5.644, "c": 21.439}, "sites": [["Sr", "1a", 0, 0, 0], ["Sr", "2g", 0, 0, 0.2676], ["Ca", "1c", 0.5, 0.5, 0], ["Ca", "1d", 0.5, 0.5, 0.5], ["Ca", "2h", 0.5, 0.5, 0.2725], ["Ca", "4i", 0, 0.5, 0.1347], ["Ca", "4i", 0, 0.5, 0.4032], ["Ag", "1b", 0, 0, 0.5]], "relaxed_in": "r²SCAN", "starting_structure": "a calculated one from the Alexandria database"}, "ground_state": {"method": "r²SCAN", "program": "our DFT code", "energy_above_hull_meV_per_atom": 73, "magnetic_order": "ferromagnetic"}, "notes_on_the_results": {"notes": ["The remaining notes are on the crystal's structure and ground state.", "DFT often gives a metal weak moments that the real one lacks, so this one's may not be real."]}, "run_times": {"this_property": ["Our DFT code, r²SCAN single point with Bader charges (16 atoms, 243 k-points, spin-polarised): 1.9 min on 16 vCPUs (Intel Xeon)."]}}